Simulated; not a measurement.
{"formula": "Sr2YHfAs4", "space_group": "P2/m", "property": "plasma frequency and Fermi velocity", "method": {"name": "r²SCAN+rVV10", "program": "The DFT code and BoltzTraP2 26.3.1", "known_error": "In our tests on 28 metals, its plasma frequencies missed the measured ones by 13% in the median and were mostly too high, most of all in the magnets Fe and FeSn, at 1.7 and 2.6 times the measured."}, "notes": ["BoltzTraP2 interpolated the bands from 288 irreducible k-points. The sums over the Fermi surface are at 300 K, without spin–orbit coupling. The plasma frequency is Drude's, unscreened. All electrons are taken to have one mean free path λ, which isn't calculated. Correlations that make electrons heavier are left out."], "structure": {"cell": {"a": 7.135, "b": 4.098, "c": 7.458, "beta": 108.34}, "sites": [["Sr", "1a", 0, 0, 0], ["Sr", "1e", 0.5, 0.5, 0], ["Y", "1f", 0, 0.5, 0.5], ["Hf", "1g", 0.5, 0, 0.5], ["As", "2m", 0.2535, 0, 0.7186], ["As", "2n", 0.2748, 0.5, 0.287]], "relaxed_in": "r²SCAN+rVV10", "starting_structure": "a calculated one from the Alexandria database"}, "values": {"plasma_frequency_eV": 2.79, "rms_fermi_velocity_1e5_m_per_s": 4.79, "resistivity_times_mean_free_path_1e-16_ohm_m2": 32.0, "lowest_plasma_frequency_eV": 2.2, "highest_plasma_frequency_eV": 3.06, "resistivity_times_mean_free_path_along_best_axis_1e-16_ohm_m2": 26.7, "resistivity_times_mean_free_path_along_worst_axis_1e-16_ohm_m2": 52.5}, "ground_state": {"method": "r²SCAN+rVV10", "program": "dft", "energy_above_hull_meV_per_atom": 62, "magnetic_order": "none"}, "notes_on_the_results": {"notes": ["The plasma frequency is 3.06 eV at 3° from a, 3.02 along b and 2.20 at 3° from the normal to the ab plane, with a root mean square of 2.79. On their own k-mesh, these sums have 0.34 states per eV and atom at the Fermi level.", "The resistivity times λ is 26.7 × 10⁻¹⁶ Ω m² along b, 26.9 at 4° from a and 52.5 at 4° from the normal to the ab plane, with a harmonic mean of 32.0."]}, "run_times": {"this_property": ["r²SCAN+rVV10 single point with band energies, 3 runs (8 atoms, 240 k-points): from 9 s (bands at 113 k-points) to 17 s (bands at 320 k-points) on 16 vCPUs (AMD EPYC), summing to 43 s.", "BoltzTraP2, band interpolation and Boltzmann transport, 2 runs (8 atoms, 5 bands): 4 s (113 irreducible k-points) and 4 s (288 irreducible k-points) on 4 vCPUs (AMD EPYC).", "Together these used 12 vCPU-minutes."]}}